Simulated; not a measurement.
{"formula": "PbZrO3", "space_group": "Amm2", "property": "elastic stiffness", "method": {"name": "r²SCAN, from the stresses under small strains with the atoms relaxed, at 0 K", "program": "dft", "known_error": "In our tests of r²SCAN on semiconductors and insulators without moments, the bulk modulus was typically 6% from the measured one (167 crystals), and the shear modulus 4%, mostly too high (57)."}, "notes": ["The values leave out spin–orbit coupling.", "The remaining notes are on the crystal's structure and ground state.", "A real form can lie above another if it is made at high pressure or temperature. DFT can also misrank two forms, as r²SCAN puts rutile above anatase, and hcp Co above bcc.", "The gap in r²SCAN is typically 20 to 30% too narrow, by our tests.", "With spin–orbit coupling a gap in r²SCAN is usually too narrow, so it needn't be nearer the real one than the gap without."], "caution": "Some of these results are doubtful; see the notes after them.", "values": {"bulk_modulus_GPa": null, "shear_modulus_GPa": null, "young_modulus_GPa": null, "poisson_ratio": null, "elastically_stable": null, "elastic_constants_GPa": null, "density_g_per_cm3": 7.84}, "measured": ["Measured on PbZrO3 (Pbam): density 8.3 g/cm³."], "structure": {"cell": {"a": 4.134, "b": 5.894, "c": 6.024}, "sites": [["Pb", "2a", 0, 0, 0], ["Zr", "2b", 0.5, 0, 0.4408], ["O", "2a", 0, 0, 0.3889], ["O", "4e", 0.5, 0.2342, 0.1517]], "relaxed_in": "r²SCAN", "starting_structure": "a calculated one from the Materials Project"}, "ground_state": {"method": "r²SCAN", "program": "dft", "energy_above_hull_meV_per_atom": 41, "magnetic_order": "none"}, "notes_on_the_results": {"notes": ["A strain of about 1% moves atoms by up to 0.25 Å, and that cell ends about 5 meV per atom below the relaxed crystal. So the crystal is unstable, or only a small barrier keeps it from a lower structure, and there are no reliable elastic constants. Atoms of the site Pb move furthest, one of them roughly along a, under the strain ε₂ = +1%, ε₅ = −1.5% (x along a and y in the plane of a and b).", "A linear fit to the stresses all the same gives, in GPa, C₁₁ = 252, C₁₂ = 99.3, C₁₃ = 80.0, C₂₂ = 238, C₂₃ = 86.5, C₃₃ = 184, C₄₄ = 33.3, C₅₅ = 17.9, C₆₆ = 72.2 (atoms relaxed under strains of about 1%, x along a and y in the plane of a and b). Hill's mean of those gives a bulk modulus of 132 GPa and a shear modulus of 45.2 GPa. These numbers may be far off, and don't count as results.", "That fit includes the lower structure's stress, so its numbers aren't this crystal's.", "The remaining notes are on the crystal's structure and ground state.", "Another structure of this formula, a measured one (COD 2003071) in space group Pbam, lies 7 meV per atom below the crystal."]}, "run_times": {"this_property": ["r²SCAN relaxation in a fixed cell for the elastic constants, 6 runs (5 atoms, 250 k-points): from 37 s (5 steps) to 64 s (8 steps) on 4 vCPUs, summing to 4.9 min."]}}